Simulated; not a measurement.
{"formula": "VRh2Pt3", "space_group": "Fddd", "property": "relaxed structure and formation energy", "method": {"name": "r²SCAN", "program": "dft", "known_error": "On magnetic metals in our tests, it missed measured formation enthalpies by 0.08 eV per atom and volumes by 2% on average. Its competing phases and elements may have used any of our builds. Put on one zero, their energies agreed within 0.13 meV per atom in nine of ten, but about one magnetic run in fifty ended in another state."}, "notes": ["A learned potential took the relaxation's first steps, and DFT finished it. No distortion of lower symmetry was looked for, except any that an order of spins or orbitals brings, so the crystal may be unstable against one.", "The values with spin–orbit coupling rest on a further run, with no atom moved and the spins started along c. All the others leave it out.", "The hull is built from a list of measured and predicted phases of these elements, in the same method. Most of those were relaxed by a learned potential and then loosely by DFT, which in a few left the potential's cell as it was.", "In our tests the cohesive energies of 22 transition metals missed by 0.4 eV per atom on average, and a compound carries its elements' errors in proportion.", "The states at the Fermi level are averaged over about 0.1 eV.", "A label such as Pt1 counts that element's sites, in the structure's order.", "The formation energy is relative to bcc V, fcc Rh and fcc Pt.", "Our list of phases has no other structure of this formula, so none was compared.", "r²SCAN can give a metal moments that are too large, or that the real one lacks, and can choose the wrong order."], "values": {"formation_energy_eV_per_atom": -0.332, "energy_above_hull_meV_per_atom": 55, "cohesive_energy_eV_per_atom": 5.76, "band_gap_eV": 0.0, "states_at_fermi_level_per_eV_per_atom": 1.05, "unenhanced_sommerfeld_coefficient_mJ_per_K2_per_mol_of_atoms": 2.47, "density_g_per_cm3": 16.19, "volume_Å3_per_atom": 14.39, "magnetic_order": "ferromagnetic", "kind_of_order_is_decided_in_this_method": true, "net_moment_μB_per_formula_unit": 0.34, "formation_energy_with_spin_orbit_eV_per_atom": -0.33, "band_gap_with_spin_orbit_eV": 0.0, "states_at_fermi_level_with_spin_orbit_per_eV_per_atom": 1.03, "dimensions_of_bonding": 3, "is_polar": false, "nearest_neighbours_Å": {"Pt–Pt": 2.71, "V–Pt": 2.71, "Rh–Pt": 2.72}, "neighbours": {"V": "8 Pt (4 at 2.71, 2 at 2.73 and 2 at 2.77 Å) and 4 Rh at 2.73 Å [cuboctahedron]", "Rh": "8 Pt (1 at 2.72, 5 at 2.73 and 2 at 2.74 Å), 2 Rh at 2.72 Å and 2 V at 2.73 Å [cuboctahedron]", "Pt1": "4 Pt at 2.71 Å, 2 V at 2.73 Å and 6 Rh at 2.73 Å [cuboctahedron]", "Pt2": "4 Pt (2 at 2.71 and 2 at 2.76 Å), 3 V (2 at 2.71 and 1 at 2.77 Å) and 5 Rh (1 at 2.72, 2 at 2.73 and 2 at 2.74 Å) [cuboctahedron]"}, "lowest_mixture_of_other_formulas": [{"formula": "VRh4Pt4", "space_group": "I4/mmm", "share_of_atoms": 0.6, "formation_energy_eV_per_atom": -0.308, "structure_is_from": "our own calculations"}, {"formula": "VPt3", "space_group": "Pm-3m", "share_of_atoms": 0.293, "formation_energy_eV_per_atom": -0.524, "structure_is_from": "the Materials Project"}, {"formula": "V2Rh5Pt", "space_group": "Amm2", "share_of_atoms": 0.107, "formation_energy_eV_per_atom": -0.453, "structure_is_from": "OQMD"}], "energy_above_that_mixture_meV_per_atom": 55}, "structure": {"origin_choice": 2, "cell": {"a": 5.454, "b": 7.705, "c": 16.437}, "sites": [["V", "8a", 0.125, 0.125, 0.125], ["Rh", "16g", 0.125, 0.125, 0.4587], ["Pt", "8b", 0.125, 0.125, 0.625], ["Pt", "16g", 0.125, 0.125, 0.2934]], "relaxed_in": "r²SCAN", "before_relaxation": {"source": "a calculated one from the Alexandria database", "space_group": "Fddd", "origin_choice": 2, "cell": {"a": 5.494, "b": 7.751, "c": 16.565}, "sites": [["V", "8a", 0.125, 0.125, 0.125], ["Rh", "16g", 0.125, 0.125, 0.4581], ["Pt", "8b", 0.125, 0.125, 0.625], ["Pt", "16g", 0.125, 0.125, 0.2932]]}}, "run_times": {"relaxation_and_ground_state": ["The learned potential PET-OMat, first guess at the structure, which DFT may not use (12 atoms): 7 s on 4 vCPUs (AMD EPYC).", "r²SCAN single point (12 atoms, 48 k-points, spin-polarised): 32 s on 4 vCPUs (Intel Xeon).", "r²SCAN relaxation, 2 runs (12 atoms, spin-polarised, 5 steps): 33 s (256 k-points) and 2.5 min (504 k-points) on 16 vCPUs.", "r²SCAN single point (12 atoms, 252 k-points, light settings): 28 s on 4 vCPUs (Intel Xeon).", "r²SCAN single point, 13 runs (spin-polarised): from 8 s (12 atoms, 384 k-points, light settings) to 2.0 min (48 atoms, 96 k-points, light settings) on 16 vCPUs, summing to 8.2 min.", "r²SCAN single point with band energies (12 atoms, 504 k-points, bands at 212 k-points, spin-polarised): 50 s on 16 vCPUs (Intel Xeon).", "r²SCAN single point with density of states (12 atoms, 135 k-points, 1,080-point k-mesh for the density of states, spin-polarised): 22 s on 16 vCPUs (AMD EPYC).", "r²SCAN+SOC single point with density of states (12 atoms, 135 k-points, 1,080-point k-mesh for the density of states): 2.9 min on 16 vCPUs (Intel Xeon).", "Together these used 4.2 vCPU-hours."]}}